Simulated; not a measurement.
{"formula": "Ti2RhPtAl2", "space_group": "P-6m2", "property": "optical response and colour of a metal", "method": {"name": "r²SCAN", "program": "dft", "known_error": "In our tests on 21 metals, its reflectance near 633 nm missed the measured one by 4 percentage points in the median, but by 19 to 28 in copper, TiN and AuAl₂, and in an earlier test by 38 in VN."}, "notes": ["The spectrum is that of independent particles, without local fields or spin–orbit coupling. The free electrons' damping isn't calculated, but taken as 0.1 eV. The transitions between bands are smeared by 0.1 eV, and their lifetimes, which would smooth peaks and dips, are left out.", "A reflectance is a flat surface's at normal incidence, and the colour is that of its mirror reflection in daylight. They and ε are means over polarisations. The film is free-standing and has that mean ε, and the sunlight is AM1.5G. The sphere is far smaller than the wavelength, and a value for a range is a mean over photon energy.", "These are the figures of the magnetic order that is given, and can change much with that order. The plasma energy and colour can be far off if the moments are false. Its magnetic order, with its orbitals, has less symmetry than the structure, and so adds to any difference between polarisations. Domains, or warmth, would average that part out.", "The lowest plasmon is taken as the first energy at which ε₁ rises through zero with an ε₂ under 2, or under 5 if that zero is sharp. The strongest peak of energy loss can lie far higher. Over 8 eV ε₁ often grazes zero, so the plasmon can be many eV wide, and another zero could have counted. Its energy hasn't been tested against measurement."], "caution": "The crystal's structure or ground state is in some doubt; see the notes after the results.", "structure": {"cell": {"a": 4.41, "c": 5.34}, "sites": [["Ti", "2g", 0, 0, 0.2406], ["Rh", "1c", "1/3", "2/3", 0], ["Pt", "1f", "2/3", "1/3", 0.5], ["Al", "1d", "1/3", "2/3", 0.5], ["Al", "1e", "2/3", "1/3", 0]], "relaxed_in": "r²SCAN", "starting_structure": "a calculated one from the Open Quantum Materials Database"}, "values": {"unscreened_plasma_energy_of_free_electrons_eV": 3.58, "least_unscreened_plasma_energy_over_polarisations_eV": 3.45, "polarisation_of_plasmon_and_onset": "none, as they are those of the mean ε", "lowest_plasmon_eV": 17.69, "interband_onset_eV": null, "reflectance_percent": {"450 nm": 56, "550 nm": 56, "633 nm": 59, "650 nm": 59}, "permittivity_at_633_nm": {"ε1": -5.5, "ε2": 21}, "interband_ε2": {"0.5 eV": 99, "0.75 eV": 65, "1 eV": 44, "1.25 eV": 33, "1.5 eV": 26, "2 eV": 21, "3 eV": 11, "5 eV": 8.3}, "plasmonic_quality_−ε1/ε2_at_633_nm": 0.26, "colour_CIELAB": {"L*": 80, "a*": 1, "b*": 2, "C*": 2}, "sunlight_absorbed_by_an_opaque_piece_percent": 38, "daylight_through_a_10_nm_film_percent": 24, "width_of_hyperbolic_range_eV": 0.0, "absorption_of_a_small_sphere_in_water_um2_per_um3": {"400 to 700 nm": 16, "700 to 1350 nm": 4.8}, "mean_interband_ε2_from_800_to_2500_nm": 49}, "ground_state": {"method": "r²SCAN", "program": "dft", "energy_above_hull_meV_per_atom": 48, "magnetic_order": "ferrimagnetic"}, "notes_on_the_results": {"notes": ["The free electrons' plasma energy is 3.58 eV (3.5 across c and 3.8 along c). The mean ε₁ first rises through zero at 3.81 eV, but with an ε₂ of 10 that is too damped to count as a plasmon. The lowest zero that is sharp, or has little loss, is the plasmon at 17.69 eV. By axis, the lowest plasmons are: none under 8 eV (a zero at 2.23 eV is too damped) across c and 7.76 eV (a zero at 3.81 eV is too damped) along c.", "Up to 8 eV, the mean ε₂ of the transitions between bands has a local peak of 13 at 4.3 eV. It is already over 1 at 0.3 eV, the lowest energy that is looked at, so no onset is given. A clear window, in which it stays under 1 just above the plasmon, is looked for only where the plasmon lies under 5 eV.", "At 633 nm, by axis, ε is −2.1 + 18i across c and −12 + 28i along c. Depending on the polarisation, it reflects 54% across c and 68% along c, a contrast of 14 points.", "The absorption of a small sphere of it in water has no strong, clear peak between 0.5 and 5 eV, but rises to 58 μm² per μm³ by 5 eV. The sphere's plasmon needs ε₁ near −3.5 and a small ε₂.", "From 2.86 eV to 3.67 eV, ε₁ is negative for one polarisation and positive for another, and that is the widest of several such stretches. But to count as hyperbolic it has to be larger in size than ε₂ in both, and no such range is 0.05 eV wide. Within that stretch it comes nearest at 3.08 eV, where ε is 1.7 + 13i across c and −4.5 + 8.7i along c.", "The remaining notes are on the crystal's structure and ground state.", "Only some starts reach its moments, and DFT often gives such a metal moments that the real one lacks, so this one's may not be real.", "In its magnetic order, a distortion shifts atoms by up to 0.02 Å, which is averaged out in the structure that is given."]}, "run_times": {"this_property": ["r²SCAN single point with independent-particle optics (12 atoms, 864 k-points, 162 bands, k·p interpolation between the k-points, spin-polarised): 3.0 min on 16 vCPUs (AMD EPYC)."]}}